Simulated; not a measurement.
{"fragment": "Si2H6", "formula": "Si2H6", "covered_by": "hfac*, 3 in the cell, or 1.7 a nm²", "abbreviations": {"hfac": "hexafluoroacetylacetonate, C5HO2F6"}, "face": "Rh(211)", "about": "Part of a network of reactions for the thermal atomic layer deposition of Rh on itself. The slab was cut from the crystal at rev-vdW-DF2's lattice (a = 3.811 Å), and is 8.4 Å thick, with its lowest 50% of atoms held. It has (111) terraces three atoms wide, between (100) steps. In rev-vdW-DF2's tests of this slab with Cl, CO and an adatom, a finer k-mesh than the energies' moved an energy of adsorption by up to 0.02 eV (1.3%), a wider cell (where the site was the same) by 0.006 eV (0.4%), and more held layers by 0.03 eV (1.7%), where the percentages are of those energies' mean size. The clean slab has no moment in rev-vdW-DF2, but r²SCAN+rVV10 has a magnetic state that is 2 meV an atom lower, which isn't used.", "method": "Plane-wave PAW DFT in our DFT code. rev-vdW-DF2 made the structures and vibrations, from starts that learned potentials proposed, and r²SCAN+rVV10, optB88-vdW and RPBE are single points on those structures. optB88-vdW is close kin to rev-vdW-DF2, so their agreement shows little. RPBE has no dispersion, so it binds large fragments too weakly, to the slab and to each other. A star marks what is adsorbed. Energies are electronic, with no zero-point energy unless they say so. PET-MAD ran with D3 dispersion. The slab is Rh120, with its lowest 60 atoms held, in a cell of 1.78 nm² by 30 Å, with a dipole correction. Its k-mesh is 2×2 shifted for structures and 2×2 shifted for energies, which are extrapolated from a Gaussian smearing of 0.2 eV. Each energy had a search for lower electronic states. rev-vdW-DF2's also tested for a magnet, and the other methods have spin only where it found one. In a bond or a structure the slab's atoms are marked (s) and the layer's (l), and z is from the slab's highest atom under the layer alone. Atoms count as bonded within 1.22 times the sum of their covalent radii plus 0.1 Å, and hollows of different stacking aren't told apart. Wavenumbers are with the slab held still, so by the reduced mass the stretch of a bond to one of its atoms is too low, by up to about half where that atom is much the lighter. The layer is held still too, so the stretch of a heavy atom's bond to one of its light atoms can be several times too low. The layer's copies are spectators, and whatever the equation names is added to them. Every structure has that same count, which stay whole on the slab but are arranged anew, and its energy is taken against the layer alone, as its own search arranged it, which needn't be the lowest way. What is added can squeeze the spectators into the rest of a small cell, which can cost more than on a wide face at this coverage. Only a metal atom that is added, bare or in a complex, may bond to spectators, and not if one of its ligands is their like. Any other bond to one counts as another species, and so as another step. Whether such a layer would form, or last at a process's temperature, isn't tested here.", "the_layer_alone_in_rev-vdW-DF2": {"copies_by_their_bonds": {"C to 1 Rh (×2); O to 1 Rh (×2)": 3}}, "known_errors": ["Against 9 binding energies of H, O and small molecules on Ru, Rh and Ir, derived from measurements, the mean absolute error was 0.33 eV (29% of the mean size) in rev-vdW-DF2, 0.49 (43%) in r²SCAN+rVV10, 0.33 (29%) in optB88-vdW and 0.29 (25%) in RPBE. In rev-vdW-DF2, all of them were too strong. RPBE's error is mostly that of NH₃ and two alkanes, which it binds too weakly or not at all. In rev-vdW-DF2, 7 differences between them of over 0.2 eV (0.61 on average) were 25% off, and 100% had the right sign. So rev-vdW-DF2 missed our pass mark (0.2 eV and 25%, with differences under 50% off and 85% right in sign). Trends between faces are barely tested. No measured case had a halogen, a precursor or a large ligand, or was on Mo or a compound.", "That check is of clean faces. Among spectators only two values were checked, water's binding among O on Ru and CO's barrier to burning among O on Rh (with 0.44 of a layer, against the measured 0.5), and the mean absolute error was 0.18 eV (20% of the mean size) in rev-vdW-DF2, 0.33 (37%) in r²SCAN+rVV10, 0.18 (21%) in optB88-vdW and 0.27 (30%) in RPBE. These are too few for a pass.", "A lower arrangement may exist. A fragment that is no step's reactant has seldom had such a start.", "Of 161 random states and tops on covered faces, a search twice as long from another seed found one lower by over 0.1 eV for 29 (18%), by 1.12 eV at most, and only a higher one for 25. It found one for 1 of the 2 that had none.", "In 14 random cases with no spin in the narrower cells, VASP's r²SCAN+rVV10 gave the saddles' heights over their two ends within 0.008 eV of this program's on average (1.0% of their mean size), and 0.04 eV at worst."], "search": "The learned potential PET-MAD relaxed 56 starts, and then 32 changes to the lowest. The starts brought the free molecule down onto the layer or into a hole in it, so a lower form may lie behind a barrier. Some were set aside, as it broke up (44 starts); it bonded to a spectator (1 start). Another learned potential relaxed the lowest again. DFT relaxed 5 of the proposed structures.", "reaction": "Si2H6(g) → Si2H6*", "its_energy_eV": {"covered": {"rev-vdW-DF2": -0.36, "r²SCAN+rVV10": -0.38, "optB88-vdW": -0.51, "RPBE": 0.22, "range": "0.73 eV, 199% of their mean size (0.15 eV without RPBE)", "signs": "differ, but only by RPBE's"}}, "in_rev-vdW-DF2": {"bonded": "it lies clear of the slab", "bonds_to_the_slab_Å": "none, and the nearest contact is 3.36 Å", "own_bonds_Å": {"Si1–H2": 1.49, "Si1–H3": 1.5, "Si1–H4": 1.5, "Si1–Si5": 2.34, "Si5–H6": 1.49, "Si5–H7": 1.49, "Si5–H8": 1.49}, "bader_charge_e": 0.05, "bader_charges_e": {"Si1": 1.92, "H2": -0.64, "H3": -0.64, "H4": -0.64, "Si5": 1.97, "H6": -0.63, "H7": -0.65, "H8": -0.64}, "work_function_eV": {"the_layer_alone": 5.8, "with_it": 5.82}, "wavenumbers_cm-1": "40 44 56 60 76 114 170 370 384 425 611 617 815 888 907 914 923 929 2138 2147 2153 2157 2168 2197", "to_the_nearest_spectators_Å": ["H2–O(l) 2.67", "Si1–O(l) 3.40", "Si1–F(l) 3.43"], "structure_Å": "Si1 0.00 0.00 4.35; H2 -0.04 0.63 3.01; H3 -1.17 0.51 5.14; H4 -0.16 -1.48 4.19; Si5 1.98 0.53 5.50; H6 3.16 -0.15 4.89; H7 1.86 0.09 6.92; H8 2.19 2.00 5.47; O(l) 1.57 2.33 1.72; O(l) 1.83 -1.44 1.87; F(l) -2.47 -0.17 1.99"}, "notes": ["On the clean face it relaxed to 2 SiH* + 4 H*.", "Some of the clean face's values are from a cell of another width."], "doubts": ["Some of these results are doubtful; see the notes after them."], "notes_on_the_results": {"doubts": ["In rev-vdW-DF2 1 of 5 starts of Si2H6* didn't stay as they were. The lowest of those became SiH3SiH2* + H*, 2.07 eV below the given state, which may be short-lived.", "On PET-MAD 45 of 56 starts of Si2H6* broke up, so it may split where it reaches the slab, as most of those starts put it in a ready hole in the layer. Its state is only the lowest that stayed whole."]}, "run_times": ["a search for a fragment's layers with the learned potential PET-MAD (218 atoms): 7,872 s on 16 vCPUs (AMD EPYC).", "anneals by molecular dynamics, and relaxations with a learned potential, and not DFT (162 atoms): 142 s on one shared H100.", "relaxations with a learned potential, and not DFT, 2 runs (162 to 170 atoms): 3 to 5 s each on one shared H100.", "rev-vdW-DF2 relaxation of a slab in our DFT code, 9 runs (162 to 170 atoms): 321 to 2,213 s each on 16 vCPUs (AMD EPYC, Intel Xeon).", "rev-vdW-DF2 single point on a slab in our DFT code, with a search for lower electronic states, 4 runs (162 to 170 atoms): 109 to 1,282 s each on 16 vCPUs (AMD EPYC, Intel Xeon).", "a search for a fragment's poses with the learned potential PET-MAD (128 atoms): 665 s on 16 vCPUs (Intel Xeon).", "a search for a fragment's poses among spectators with the learned potential PET-MAD (170 atoms): 2,187 s on 16 vCPUs (Intel Xeon).", "r²SCAN+rVV10 single point on a slab in our DFT code, with a search for lower electronic states, 2 runs (162 to 170 atoms): 346 to 405 s each on 16 vCPUs (AMD EPYC).", "optB88-vdW single point on a slab in our DFT code, with a search for lower electronic states, 2 runs (162 to 170 atoms): 149 to 178 s each on 16 vCPUs (AMD EPYC, Intel Xeon).", "RPBE single point on a slab in our DFT code, with a search for lower electronic states, 2 runs (162 to 170 atoms): 96 to 122 s each on 16 vCPUs (AMD EPYC).", "rev-vdW-DF2 force constants of an adsorbate by finite differences in our DFT code, 2 runs (170 atoms): 1,330 to 1,936 s each on 16 vCPUs (AMD EPYC, Intel Xeon)."]}